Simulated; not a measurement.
{"formula": "Ac2ScVO6", "space_group": "P2_1/c", "property": "refractive index and optical absorption", "method": {"name": "r²SCAN+U by independent particles, moved to HSE06's gap, without excitons, local fields, phonons or spin–orbit coupling", "program": "dft", "known_error": "We have no test on magnets, and in our tests on 54 other crystals with direct gaps over 1.2 eV, it missed the refractive index measured below the gap by 3% on average."}, "notes": ["The onsets share the error of HSE06's gap. In our tests on seven magnetic oxides of Ti or V, HSE06's gap was 0.9 to 2.2 eV wider than the measured one.", "Coordinates of k are in the reciprocal axes of the conventional cell.", "The remaining notes are on the crystal's structure and ground state.", "In our tests on oxides, the gap in r²SCAN with a U missed measured ones by 0.5 eV on average, and was about as often too wide as too narrow.", "r²SCAN+U can choose the wrong magnetic order, or give one to a crystal that really has none."], "caution": "Some of these results are doubtful; see the notes after them.", "values": {"refractive_index_at_long_wavelengths": 2.08, "electronic_permittivity": 4.34, "refractive_index_at_589_nm": 2.12, "refractive_index_at_589_nm_by_polarisation": {"at 45° from c": 2.09, "along b": 2.13, "at 11° from a": 2.15}, "birefringence_at_long_wavelengths": 0.047, "birefringence_at_589_nm": 0.053, "abbe_number": 34, "onset_of_direct_absorption_at_1_per_μm_eV": 3.1, "onset_above_band_gap_eV": 0.33, "onset_of_direct_absorption_at_10_per_μm_eV": 4.87, "direct_absorption_at_589_nm_per_μm": 0, "efficiency_of_an_ideal_solar_cell_0.5_μm_thick_by_direct_absorption_percent": 2.5}, "structure": {"cell": {"a": 5.703, "b": 5.686, "c": 9.976, "beta": 124.78}, "sites": [["Sc", "2a", 0, 0, 0], ["Ac", "4e", 0.2539, 0.0239, 0.7505], ["V", "2d", 0.5, 0, 0.5], ["O", "4e", 0.1873, 0.01, 0.2505], ["O", "4e", 0.2599, 0.7152, 0.0328], ["O", "4e", 0.3183, 0.2255, 0.0331]], "relaxed_in": "r²SCAN+U (U = 1 eV on V)", "starting_structure": "a calculated one from the Alexandria database"}, "ground_state": {"method": "r²SCAN+U", "program": "dft", "energy_above_hull_meV_per_atom": 5, "magnetic_order": "antiferromagnetic"}, "notes_on_the_results": {"notes": ["Every transition is moved up by 1.52 eV, which makes the least direct gap 2.83 eV, as in HSE06. The band gap in HSE06 is 2.77 eV, and without phonons nothing is absorbed between the two.", "The transition across r²SCAN+U's least direct gap, at the zone-boundary point k = (0, 0, 0.5), is forbidden or nearly so: its Kane energy 2|p|²/m is under 0.01 eV. No transition at that point up to 3.0 eV higher has a mean Kane energy of 1 eV.", "Some polarisation reaches 1 per μm at 3.00 eV, and each has done so by 4.53 eV. But they don't all reach it at once until 4.76 eV.", "Up to 10 eV, the mean ε₂, smoothed by 0.1 eV, has peaks of 0.15 at 3.2 eV, 1.5 at 5.0 eV, 1.2 at 6.2 eV and 6.3 at 8.3 eV.", "Sunlight (AM1.5G) offers 3.4 mA/cm² above the band gap of 2.77 eV, of which a film 500 nm thick on a mirror, with no reflection at its front, absorbs 1.1 by direct transitions. With only the radiative loss of a perfect absorber with that gap, a film's efficiency would be 2.5%. That is as uncertain as the absorption near the edge.", "The shift exceeds the gap that it corrects, so the strength of the absorption near the edge is uncertain. Where that absorption is strong, the index is uncertain too, even at long wavelengths. In a magnet one shift for all transitions is crude, and those within an ion's own shell, which colour many such crystals, are missing."]}, "run_times": {"this_property": ["HSE06 single point with band energies (20 atoms, 24 k-points, bands at 5 k-points, spin-polarised): 85 s on 32 vCPUs (Intel Xeon).", "r²SCAN+U single point with independent-particle optics, 2 runs (20 atoms, 150 k-points, spin-polarised): 1.7 min (1 k-point for the optics, 94 empty bands) and 50 min (127 empty bands, k·p interpolation between the k-points) on 16 vCPUs.", "Together these used 14 vCPU-hours."]}}